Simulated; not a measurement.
{"formula": "SrHfF6", "space_group": "P2_1/c", "property": "Bader charges", "method": {"name": "r²SCAN, with Bader's analysis of the density", "program": "our DFT code", "known_error": "In our tests on over 100 crystals, our DFT code's and VASP's mean charges of an element differed by 0.01 e in the median, and by about 0.3 e at most, in perchlorates, where our DFT code's match a calculation with all the electrons."}, "notes": ["A Bader charge is not an oxidation state: in a salt it's usually smaller, and in an alloy it also counts how the atoms share the space.", "Our own script averages the atoms' charges, and gives any maximum of the density on a bond between two like atoms of a non-metal or metalloid to those atoms.", "The values leave out spin–orbit coupling.", "The remaining notes are on the crystal's structure and ground state.", "A real form can lie above another if it is made at high pressure or temperature. DFT can also misrank two forms, as r²SCAN puts rutile above anatase, and hcp Co above bcc.", "The gap of a halide in r²SCAN is typically 25 to 35% too narrow, by our tests."], "values": {"mean_charges_e": {"Sr": 1.77, "Hf": 2.92, "F": -0.78}, "mean_basin_volumes_Å3": {"Sr": 17.3, "Hf": 9.4, "F": 15.9}}, "structure": {"cell": {"a": 5.983, "b": 6.031, "c": 14.378, "beta": 99.05}, "sites": [["Sr", "4e", 0.1498, 0.0975, 0.1384], ["Hf", "4e", 0.3248, 0.1363, 0.4021], ["F", "4e", 0.1031, 0.6041, 0.911], ["F", "4e", 0.1079, 0.2115, 0.7935], ["F", "4e", 0.1347, 0.1383, 0.9619], ["F", "4e", 0.405, 0.4988, 0.7836], ["F", "4e", 0.4127, 0.1067, 0.5534], ["F", "4e", 0.4281, 0.644, 0.5916]], "relaxed_in": "r²SCAN", "starting_structure": "a measured one from the Crystallography Open Database"}, "ground_state": {"method": "r²SCAN", "program": "our DFT code", "energy_above_hull_meV_per_atom": 15, "magnetic_order": "none"}, "notes_on_the_results": {"notes": ["The basins leave out 5% of the cell, where the density is under 0.001 electrons per bohr³.", "The remaining notes are on the crystal's structure and ground state.", "The crystal lies 15 meV per atom above another structure of this formula, one from OQMD in space group Cmme."]}, "run_times": {"this_property": ["Our DFT code, r²SCAN single point with Bader charges (32 atoms, 80 k-points): 22 s on 16 vCPUs (AMD EPYC)."]}}